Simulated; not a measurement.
{"formula": "V2Rh6Pt", "space_group": "C2/m", "property": "electric field gradients and quadrupole couplings", "method": {"name": "r²SCAN", "program": "dft", "known_error": "These runs use's own PAW data, which differ from the ground state's."}, "notes": ["The gradients are for atoms at rest. Vzz is the tensor's principal value of largest size. A coupling is the size of eQVzz/h, for the isotope's tabulated quadrupole moment Q (Stone, IAEA, INDC(NDS)-0833, 2021). A site's number counts its element's sites in the structure's order.", "Spin–orbit coupling is left out, which can move the gradients at and beside Pt. In our tests it moved some heavy elements' by next to nothing, and Bi's in Bi₂Se₃ by over half.", "We haven't compared a gradient at Pt with measurement, so the known error doesn't cover it."], "caution": "Some of these results are doubtful; see the notes after them.", "structure": {"cell": {"a": 8.428, "b": 3.839, "c": 8.008, "beta": 107.96}, "sites": [["V", "4i", 0.3298, 0, 0.7751], ["Rh", "4i", 0.0022, 0, 0.6678], ["Rh", "4i", 0.3324, 0, 0.449], ["Rh", "4i", 0.3352, 0, 0.1123], ["Pt", "2a", 0, 0, 0]], "relaxed_in": "r²SCAN", "starting_structure": "a calculated one from the Alexandria database"}, "values": {"sites": {"V": {"Vzz_1e21_V_per_m2": -0.48, "asymmetry": 0.73, "isotope": "51V", "quadrupole_coupling_size_MHz": 0.597, "highest_NQR_line_MHz": 0.121}, "Rh1": {"Vzz_1e21_V_per_m2": -1.65, "asymmetry": 0.83}, "Rh2": {"Vzz_1e21_V_per_m2": 2.67, "asymmetry": 0.55}, "Rh3": {"Vzz_1e21_V_per_m2": 1.62, "asymmetry": 0.5}, "Pt": {"Vzz_1e21_V_per_m2": -9.77, "asymmetry": 0.03, "Vzz_axis": "at 40° to its shortest bond (to Rh)"}}}, "ground_state": {"method": "r²SCAN", "program": "dft", "energy_above_hull_meV_per_atom": 77, "magnetic_order": "none"}, "notes_on_the_results": {"notes": ["By Löwdin's projections in the DFT code, Pt's d orbitals hold 8.86 electrons, and dxy + dx²−y² − (dxz + dyz)/2 − dz² is +0.02, with z along the axis of Vzz. These counts move charge from anions to cations, so they compare only between sites with like neighbours, and to about 0.03 electron. A positive imbalance makes Vzz more positive, but uneven p orbitals, which aren't counted, often outweigh it.", "The gradient at Pt is what is left of large parts that cancel.", "At V, Rh1, Rh2 and Rh3, a coarser mesh of k-points may change the gradient by up to a quarter, or by 0.04 × 10²¹ V/m² where it is small.", "Where the asymmetry is near 1, Vzz's sign and axis say little."]}, "run_times": {"this_property": ["r²SCAN single point with electric field gradients (9 atoms, 3,456 k-points): 80 s on 16 vCPUs (Intel Xeon).", "r²SCAN single point with electric field gradients on a coarser k-mesh as a check (9 atoms, 1,600 k-points): 1.9 min on 4 vCPUs (Intel Xeon).", "r²SCAN single point (9 atoms, 768 k-points): 22 s on 16 vCPUs (AMD EPYC).", "Together these used 35 vCPU-minutes."]}}